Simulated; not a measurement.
{"formula": "Ba3Ru2O9", "space_group": "R-3c", "property": "electric field gradients and quadrupole couplings", "method": {"name": "r²SCAN", "program": "dft", "known_error": "In our tests on 74 crystals, none a known magnet or with a U, 83 quadrupole couplings lay typically 10% from the measured ones, but small ones can be far off, and in four salts with nearly degenerate d orbitals Fe's Mössbauer splittings were mostly 1.6 to 3 times too large."}, "notes": ["The gradients are for atoms at rest. Vzz is the tensor's principal value of largest size. A coupling is the size of eQVzz/h, for the isotope's tabulated quadrupole moment Q (Stone, IAEA, INDC(NDS)-0833, 2021). A site's number counts its element's sites in the structure's order.", "The gradients are those of the magnetic state, whose order, uneven filling of the orbitals or slight distortion can give a site a gradient or an asymmetry that the structure's symmetry forbids. Where it makes a site's atoms differ, the largest is given. An NQR line leaves out the hyperfine field of that order, which would split it.", "The remaining notes are on the crystal's structure and ground state.", "Without a U, r²SCAN can turn an insulating oxide or halide with moments into a metal.", "r²SCAN can give a metal moments that are too large, or that the real one lacks, and can choose the wrong order."], "caution": "Some of these results are doubtful; see the notes after them.", "values": {"sites": {"Ba": {"Vzz_1e21_V_per_m2": -1.99, "asymmetry": 0.93, "isotope": "137Ba", "quadrupole_coupling_size_MHz": 11.3, "highest_NQR_line_MHz": 6.43}, "Ru": {"Vzz_1e21_V_per_m2": 2.79, "asymmetry": 0.0, "isotope": "101Ru", "quadrupole_coupling_size_MHz": 31.0, "highest_NQR_line_MHz": 9.3}, "O1": {"Vzz_1e21_V_per_m2": -7.57, "asymmetry": 0.21, "Vzz_axis": "at right angles to c", "isotope": "17O", "quadrupole_coupling_size_MHz": 4.69, "highest_NQR_line_MHz": 1.39}, "O2": {"Vzz_1e21_V_per_m2": 5.25, "asymmetry": 0.1, "Vzz_axis": "at 16° to its shortest bond (to Ru)", "isotope": "17O", "quadrupole_coupling_size_MHz": 3.25, "highest_NQR_line_MHz": 0.973}}}, "structure": {"cell": {"a": 10.013, "c": 13.894}, "sites": [["Ba", "18e", 0.3329, 0, 0.25], ["Ru", "12c", 0, 0, 0.1476], ["O", "18e", 0.853, 0, 0.25], ["O", "36f", 0.0003, 0.1613, 0.4126]], "relaxed_in": "r²SCAN", "starting_structure": "a calculated one from the Alexandria database"}, "ground_state": {"method": "r²SCAN", "program": "dft", "energy_above_hull_meV_per_atom": 0, "magnetic_order": "ferromagnetic"}, "notes_on_the_results": {"notes": ["By Löwdin's projections, O1's p orbital along the axis of Vzz holds 1.75 electrons, and the two across it 1.58 each on average; O2's p orbital along the axis of Vzz holds 1.50 electrons, and the two across it 1.63 each on average. These counts move charge from anions to cations, so they compare only between sites with like neighbours, and to about 0.03 electron. In our tests an imbalance of under 0.2 electron followed the gradient poorly.", "At Ba and Ru, a coarser mesh of k-points may change the gradient by up to a quarter, or by 0.04 × 10²¹ V/m² where it is small.", "Where the asymmetry is near 1, Vzz's sign and axis say little.", "The remaining notes are on the crystal's structure and ground state.", "The Ru ions lie on a symmetry axis and, by a rough count from the net moment, may have their d level partly filled. Uniform strains that split it led to no clearly lower state, but no run started from a Jahn–Teller distortion that alternates from ion to ion. So r²SCAN could have missed a gap that needs such a distortion, or an order of the orbitals or charges.", "The ground state leaves out spin–orbit coupling, which is strong on Ru, and can change or remove the moments, and with them the order and any gap."]}, "run_times": {"this_property": ["r²SCAN single point with electric field gradients, 2 runs (28 atoms, spin-polarised): 26 s (128 k-points) and 39 s (250 k-points) on 16 vCPUs (AMD EPYC).", "r²SCAN single point (28 atoms, 256 k-points, spin-polarised): 49 s on 16 vCPUs (AMD EPYC).", "Together these used 30 vCPU-minutes."]}}